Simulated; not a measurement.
{"property": "core-level binding energies and their shifts (XPS)", "molecule": "InEt3", "molecule_name": "triethylindium", "structure_from": "One conformer of a single free molecule, which r²SCAN+rVV10 in our DFT code relaxed from the learned potential OrbMol's. Some such vapours are largely dimers, and some of these compounds may never have been made.", "series": ["Core levels of compounds of In, as free molecules, changing the ligands", "Core levels of the compounds MEt3, as free molecules, changing the central atom M"], "definition": "A binding energy is the energy that takes one electron out of that atom's core shell, with the other electrons relaxed and the nuclei held, as in the main line of an X-ray photoelectron spectrum (XPS). It counts from the vacuum level. A shift is this line less the other, so that a positive one is a higher binding energy. Its initial-state part is the change in the depth of the shell's Kohn–Sham level without a hole, and its final-state part is the rest, which is negative where the hole is better screened. Satellites, multiplets and vibrations are left out.", "method": "Plane-wave PAW DFT in VASP 6.6.1, in r²SCAN, HSE06, RPBE and PBEsol, all on that one structure, with a cutoff of 450 eV, real-space projectors, Gaussian smearing of 0.05 eV and a cube 18 Å wide, with the Coulomb kernel cut off. The PAW files are In_d, C and H. Each energy is the difference of two self-consistent total energies, with and without the hole (ΔSCF). The hole is spherical and has no spin, and the rest of the core is frozen. The runs have no spin. The electron leaves the molecule. With a hole the bands' fillings are held, with few or no empty bands, so VASP's warnings of too few bands and of their order are expected. The energy is minimised until a step gains under 3 meV, or for at most 40 steps (twice, if those still gain over 30), in PBEsol from the ground state's orbitals, and then in each other functional from the last one's. That aims at the state which grows out of the ground state, though where the hole pulls an empty level down, electrons can drift into it. Charges are Bader's, from critic2, and count the hole's own. They're only a rough guide to a shift, since a hole makes its atom's basin swell, and the border between two atoms of one element moves easily.", "scale": "The calculation gives only differences, so each functional is made to match one measured line of each element, which no shift depends on: In 3d5/2 at 443.9 eV from the Fermi level in indium (as given by the X-Ray Data Booklet), with HSE06 made to match r²SCAN on InMe3 gas instead; C 1s at 290.84 eV in CH4 gas (as given by Wang and Chong, 2025). ", "known_errors": "Our lab check was on free molecules. r²SCAN missed 90 measured shifts between two gases or two atoms of one by 0.14 eV on average, or 7% of their mean size (HSE06 by 0.16 eV, RPBE by 0.21 eV and PBEsol by 0.17 eV), and by 0.8 at most, and had the right sign in 86 of the 86 of 0.2 eV or more. That met our own marks. It didn't cover all of this molecule's elements. The scale of In is set in a metallic crystal, and carries over to other materials less well. On such scales r²SCAN's binding energies of gases were off from measurements by -0.1 to +0.1 eV for Sn, -1.2 to -0.3 eV for Ti, -1.1 to -0.3 eV for Cr, +0.3 to +0.4 eV for Fe and +0.2 to +0.9 eV for Co (at most 0.3%), and no other element was tested. A distance between such a line and another element's has that error too, and shifts between like compounds should be surer. On the molecules by which we chose the PAW files, r²SCAN's shifts differed on average from those of all-electron PySCF, whose whole core relaxes, by 0.04 eV for In (2%; 3 molecules; 0.08 eV in the final-state part alone) and 0.05 eV for C (1%; 10 molecules; 0.03 eV in the final-state part alone). A line also depends on its structure: bonds 0.02 Å shorter moved one molecule's Hf 4f by 0.22 eV.", "lines": [{"line": "In 3d5/2", "atom": "In1", "which_is": "In bonded to 3 C", "atoms_like_it_with_itself": 1, "bond_lengths_ang": {"C": [2.19, 2.19, 2.19]}, "binding_energy_eV": {"r²SCAN": 450.13, "HSE06": 450.14, "RPBE": 450.03, "PBEsol": 450.12}, "shifts": [{"from": "free InMe3's In bonded to 3 C", "eV": {"r²SCAN": -0.36, "HSE06": -0.36, "RPBE": -0.37, "PBEsol": -0.38}, "initial-state_part_in_r²SCAN_eV": -0.13, "final-state_part_in_r²SCAN_eV": -0.23}], "in_r²SCAN": {"bader_charge_without_and_with_the_hole_e": [1.14, 1.48]}}, {"line": "C 1s", "atom": "C2", "which_is": "C bonded to 3 H and C", "atoms_like_it_with_itself": 3, "bond_lengths_ang": {"H": [1.09, 1.09, 1.09], "C": [1.53]}, "binding_energy_eV": {"r²SCAN": 290.26, "HSE06": 290.27, "RPBE": 290.21, "PBEsol": 290.28}, "shifts": [{"from": "free CH4's C bonded to 4 H", "eV": {"r²SCAN": -0.58, "HSE06": -0.57, "RPBE": -0.63, "PBEsol": -0.56}, "initial-state_part_in_r²SCAN_eV": 0.17, "final-state_part_in_r²SCAN_eV": -0.75}], "in_r²SCAN": {"bader_charge_without_and_with_the_hole_e": [0.05, -1.09]}}, {"line": "C 1s", "atom": "C3", "which_is": "C bonded to 2 H, C and In", "atoms_like_it_with_itself": 3, "bond_lengths_ang": {"H": [1.09, 1.09], "C": [1.53], "In": [2.19]}, "binding_energy_eV": {"r²SCAN": 289.26, "HSE06": 289.31, "RPBE": 289.22, "PBEsol": 289.41}, "shifts": [{"from": "free CH4's C bonded to 4 H", "eV": {"r²SCAN": -1.58, "HSE06": -1.53, "RPBE": -1.62, "PBEsol": -1.43}, "initial-state_part_in_r²SCAN_eV": 0.06, "final-state_part_in_r²SCAN_eV": -1.64}], "in_r²SCAN": {"bader_charge_without_and_with_the_hole_e": [-0.34, -1.14]}}], "agreement_of_the_functionals": {"shifts_whose_sign_they_agree_on": 3, "shifts_whose_sign_they_disagree_on": 0, "their_mean_span": "0.09 eV, or 11% of the shifts' mean size"}, "structure": {"about": "In Å. The atoms with lines are numbered.", "atoms": ["In1 0.00 0.00 0.00", "C2 0.64 -1.77 2.52", "C3 1.29 -0.73 1.60", "C -2.83 -0.18 -1.36", "C -2.05 -0.74 -0.17", "H -3.85 -0.57 -1.41", "H -2.34 -0.43 -2.31", "H -2.90 0.91 -1.32", "H -2.00 -1.83 -0.21", "H -2.56 -0.51 0.77", "H 0.32 -2.65 1.96", "H 1.32 -2.11 3.31", "H -0.25 -1.37 3.01", "H 2.20 -1.14 1.13", "H 1.63 0.14 2.17", "C 2.20 1.91 -1.18", "C 0.76 1.47 -1.43", "H 2.32 2.37 -0.20", "H 2.89 1.07 -1.22", "H 2.54 2.64 -1.92", "H 0.65 1.04 -2.43", "H 0.08 2.33 -1.41"]}, "run_times": ["the ground state of a molecule in VASP, in PBEsol and then RPBE and then r²SCAN and then HSE06 (22 atoms): 343 s on 16 vCPUs (Intel Xeon).", "a core hole of a molecule in VASP, in PBEsol and then RPBE and then r²SCAN and then HSE06, 3 runs (22 atoms): 233 to 282 s each on 16 vCPUs (AMD EPYC, Intel Xeon)."]}